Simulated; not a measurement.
{"formula": "Na5MnZr2F15", "space_group": "Cmcm", "property": "Bader charges", "method": {"name": "r²SCAN+U (U = 1.7 eV on Mn), with Bader's analysis of the density", "program": "our DFT code", "known_error": "In our tests on over 100 crystals, our DFT code's and VASP's mean charges of an element differed by 0.01 e in the median, and by about 0.3 e at most, in perchlorates, where our DFT code's match a calculation with all the electrons."}, "notes": ["A Bader charge is not an oxidation state: in a salt it's usually smaller, and in an alloy it also counts how the atoms share the space.", "Our own script averages the atoms' charges, and gives any maximum of the density on a bond between two like atoms of a non-metal or metalloid to those atoms.", "The remaining notes are on the crystal's structure and ground state.", "In our tests on five chlorides and bromides, the gap in r²SCAN with a U was up to 1.5 eV too narrow. We have tested no fluoride, whose gap may be several eV too narrow.", "r²SCAN+U can choose the wrong magnetic order, or give one to a crystal that really has none."], "values": {"mean_charges_e": {"Na": 0.92, "Mn": 1.66, "Zr": 2.87, "F": -0.8}, "mean_basin_volumes_Å3": {"Na": 8.4, "Mn": 10.1, "Zr": 9.7, "F": 15.2}}, "structure": {"cell": {"a": 21.013, "b": 7.667, "c": 7.437}, "sites": [["Na", "4a", 0, 0, 0], ["Na", "8e", 0.2601, 0, 0], ["Na", "8g", 0.1231, 0.2542, 0.25], ["Mn", "4b", 0, 0.5, 0], ["Zr", "8g", 0.1355, 0.7823, 0.25], ["F", "4c", 0, 0.388, 0.25], ["F", "8g", 0.0724, 0.9938, 0.25], ["F", "8g", 0.1614, 0.5241, 0.25], ["F", "8g", 0.1951, 0.9919, 0.25], ["F", "16h", 0.0659, 0.2944, 0.5624], ["F", "16h", 0.1841, 0.2386, 0.5132]], "relaxed_in": "r²SCAN+U (U = 1.7 eV on Mn)", "starting_structure": "a measured one from the Crystallography Open Database"}, "ground_state": {"method": "r²SCAN+U", "program": "our DFT code", "energy_above_hull_meV_per_atom": 5, "magnetic_order": "antiferromagnetic"}, "run_times": {"this_property": ["Our DFT code, r²SCAN+U single point with Bader charges (46 atoms, 75 k-points, spin-polarised): 90 s on 16 vCPUs (AMD EPYC)."]}}